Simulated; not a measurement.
{"formula": "PbBPO5", "space_group": "P3_121", "property": "surface energy and band edges", "of": {"face": "(2 1 -3 0)", "terminations": ["O (out of PbPO), with O at 0.31 Å, PbP (out of Pb2B2P2O5) at 0.96 Å, O (out of 3 O) at 1.72 Å, O (out of BO2) at 2.05 Å, O (out of PbPO) at 2.27 Å, O at 2.58 Å, PbB2PO2 (out of Pb2B2P2O5) at 3.32 Å, O at 3.55 Å, 3 O at 3.99 Å, O at 4.16 Å, BO (out of BO2) at 4.32 Å and PbPO at 4.54 Å beneath it as cut", "O (out of BO2), with PbPO3 (out of Pb2B2P2O5) at 1.14 Å, O at 1.53 Å, PbP (out of PbPO) at 2.06 Å, BO (out of BO2) at 2.28 Å, O at 2.45 Å, 2 O (out of 3 O) at 2.62 Å, O at 3.05 Å, PbB2PO5 (out of Pb2B2P2O5) at 3.33 Å, O at 3.80 Å, PbP (out of PbPO) at 4.33 Å and BO2 at 4.55 Å beneath it as cut"]}, "method": {"name": "r²SCAN on a slab", "program": "dft"}, "notes": ["The cut isn't flat, but goes round some atoms.", "The cut breaks 19.0 Pb–O (2.53 to 2.81 Å) bonds per nm², for the two new faces together.", "The slab's two sides differ, so its energy and stress are their means, and any pair of numbers is in the order of the terminations.", "The slab is bare and stoichiometric. A learned potential (PET-OMat) chose its cut and starting positions, from which r²SCAN relaxed it, with its middle held.", "The values leave out spin–orbit coupling.", "The remaining notes are on the crystal's structure and ground state.", "The gap in r²SCAN is typically 20 to 30% too narrow, by our tests.", "With spin–orbit coupling a gap in r²SCAN is usually too narrow, so it needn't be nearer the real one than the gap without."], "caution": "Some of these results are doubtful; see the notes after them.", "structure": {"cell": {"a": 6.929, "c": 6.875}, "sites": [["Pb", "3a", 0.3897, 0, "1/3"], ["B", "3a", 0.902, 0, "1/3"], ["P", "3b", 0.4009, 0, "5/6"], ["O", "3b", 0.9564, 0, "5/6"], ["O", "6c", 0.1381, 0.5824, 0.3102], ["O", "6c", 0.1473, 0.3328, 0.0396]], "relaxed_in": "r²SCAN", "starting_structure": "a calculated one from the Materials Project", "slab": {"atoms": 192, "thickness_A": 18.1, "surface_cell": {"a": 6.87, "b": 18.33, "gamma": 90.0}}}, "values": {"mean_surface_energy_J_per_m2": null, "ionisation_energy_eV": null, "electron_affinity_eV": null}, "ground_state": {"method": "r²SCAN", "program": "dft", "energy_above_hull_meV_per_atom": 0, "magnetic_order": "none"}, "notes_on_the_results": {"notes": ["More than 3.5 Å below the face, neighbouring atoms move 0.5 Å against each other as the slab relaxes, so it may no longer be a piece of this crystal. So its figures are unreliable, and none is given as a value."], "on_the_method": {"known_error": "None applies, since it gives no value."}}, "run_times": {"this_property": ["The learned potential PET-OMat, first guess at the structure, which DFT may not use (24 atoms): 10 s on 4 vCPUs (AMD EPYC).", "The learned potential PET-OMat, screening and relaxations of candidate slabs, 5 runs (at most 128 atoms): from 3.2 min (1 face) to 15 min (12 faces) on 16 vCPUs, summing to 30 min.", "r²SCAN relaxation in a fixed cell, 4 runs (cell with vacuum): from 22 s (48 atoms, 9 k-points, 8 steps) to 3.9 min (192 atoms, 3 k-points, 14 steps) on 16 vCPUs, summing to 7.0 min.", "r²SCAN single point, 7 runs: from 16 s (24 atoms, 36 k-points) to 70 s (24 atoms, 72 k-points) on 4 vCPUs, summing to 4.2 min.", "r²SCAN single point, 10 runs: from 20 s (72 atoms, 9 k-points, cell with vacuum) to 6.6 min (144 atoms, 36 k-points, cell with vacuum) on 16 vCPUs (AMD EPYC), summing to 22 min.", "r²SCAN single point (120 atoms, 6 k-points, cell with vacuum): 5 s on one H100 GPU.", "r²SCAN single point with band energies, 2 runs (cell with vacuum): 39 s (72 atoms, 9 k-points, bands at 16 k-points) and 5.5 min (192 atoms, 6 k-points, bands at 11 k-points) on 16 vCPUs (AMD EPYC).", "r²SCAN single point with band energies, 2 runs (24 atoms, bands at 1 k-point): 10 s (18 k-points) and 10 s (3×3×3 k-mesh) on 4 vCPUs (AMD EPYC).", "HSE06 single point with band energies (24 atoms, 18 k-points, bands at 2 k-points): 23 s on 16 vCPUs (AMD EPYC).", "HSE06 single point (48 atoms, 4 k-points, cell with vacuum): 36 s on 16 vCPUs (AMD EPYC).", "Together these used 18 vCPU-hours and 5 s of an H100.", "These runs were for 5 cuts of its faces together."]}}